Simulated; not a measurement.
{"formula": "Cs2Li2NpSe4", "space_group": "C2/m", "property": "refractive index and optical absorption", "method": {"name": "r²SCAN+rVV10 by independent particles, moved to HSE06's gap, without excitons, local fields, phonons or spin–orbit coupling", "program": "dft", "known_error": "We have no test on magnets, and in our tests on 54 other crystals with direct gaps over 1.2 eV, it missed the refractive index measured below the gap by 3% on average."}, "notes": ["In a magnet one shift for all transitions is crude, and those within an ion's own shell, which colour many such crystals, are missing. With Np, spin–orbit coupling could lower the edge by anything from almost nothing to about 1.2 eV, and no value from this spectrum is corrected for that. If p, d or f levels of Np form a band edge, spin–orbit coupling mixes them, which can brighten a weak or forbidden transition, though not one that parity forbids, and can shrink the spread between polarisations. r²SCAN+rVV10 misplaces the f levels of Np, so the transitions from or to them are unreliable.", "Spin–orbit coupling, which is left out, splits a partly filled f shell, and may change the gap and this spectrum markedly.", "The onsets share the error of HSE06's gap. We have no test on such magnets, and in our tests on four magnetic dioxides of actinides HSE06 missed the measured gap by 0.3 eV on average.", "The remaining notes are on the crystal's structure and ground state.", "A partly filled 5f shell has several states in r²SCAN, and a calculation can end in one that is up to 0.1 eV per atom above the lowest, with another gap and another ranking of the magnetic orders.", "The ground state's moments on neptunium are the spins alone, without the orbital moments that spin–orbit coupling brings. The real moments on neptunium, and their order, may be quite different, or they may vanish.", "r²SCAN puts the filled 5f levels of neptunium too high and the empty ones too low, so the real gap may be much wider than r²SCAN's.", "With spin–orbit coupling a gap in r²SCAN+rVV10 is usually too narrow, so it needn't be nearer the real one than the gap without.", "r²SCAN+rVV10 can choose the wrong magnetic order, or give one to a crystal that really has none."], "structure": {"cell": {"a": 15.595, "b": 4.297, "c": 8.198, "beta": 108.74}, "sites": [["Cs", "4i", 0.1391, 0, 0.5624], ["Li", "4i", 0.3191, 0, 0.0147], ["Np", "2a", 0, 0, 0], ["Se", "4i", 0.1896, 0, 0.1528], ["Se", "4i", 0.4826, 0, 0.2206]], "relaxed_in": "r²SCAN+rVV10", "starting_structure": "a calculated one from the Alexandria database"}, "values": {"refractive_index_at_long_wavelengths": 2.23, "electronic_permittivity": 4.97, "refractive_index_at_589_nm": 2.42, "refractive_index_at_589_nm_by_polarisation": {"at 5° from c": 2.29, "along b": 2.45, "nearly perpendicular to the bc plane": 2.51}, "birefringence_at_long_wavelengths": 0.125, "birefringence_at_589_nm": 0.217, "abbe_number": null, "onset_of_direct_absorption_at_1_per_μm_eV": 2.28, "onset_above_band_gap_eV": 0.13, "onset_of_direct_absorption_at_10_per_μm_eV": 2.79, "direct_absorption_at_589_nm_per_μm": 0, "efficiency_of_an_ideal_solar_cell_0.5_μm_thick_by_direct_absorption_percent": 15.3}, "ground_state": {"method": "r²SCAN+rVV10", "program": "dft", "energy_above_hull_meV_per_atom": 0, "magnetic_order": "antiferromagnetic"}, "notes_on_the_results": {"notes": ["Every transition is moved up by 0.80 eV, which makes the least direct gap 2.21 eV, as in HSE06. The band gap in HSE06 is 2.16 eV, and without phonons nothing is absorbed between the two.", "The transition across r²SCAN+rVV10's least direct gap is forbidden or nearly so: its Kane energy 2|p|²/m is under 0.01 eV. The first transition at that point whose mean Kane energy is 1 eV or more lies 2.60 eV higher.", "Some polarisation reaches 1 per μm at 2.26 eV, and at 2.44 eV all of them do, a spread of 0.18 eV. The first polarisation lies at 6° from a and the last at 10° from b, 87° apart.", "Up to 9 eV, the mean ε₂, smoothed by 0.1 eV, has 5 peaks, of which the lowest in energy and the most prominent are 2.0 at 3.4 eV, 4.3 at 4.9 eV, 5.3 at 5.9 eV and 6.4 at 7.3 eV.", "The mean index rises by 0.1896 from 656 to 486 nm, for an Abbe number of 7.5, which doesn't count, since the crystal absorbs at or near those wavelengths.", "Sunlight (AM1.5G) offers 11.4 mA/cm² above the band gap of 2.16 eV, of which a film 500 nm thick on a mirror, with no reflection at its front, absorbs 9.0 by direct transitions. With only the radiative loss of a perfect absorber with that gap, a film's efficiency would be 15.3%."]}, "run_times": {"this_property": ["HSE06 single point with band energies, 2 runs (18 atoms, 18 k-points, bands at 8 k-points, spin-polarised): 11 to 13 min each on 32 vCPUs (Intel Xeon).", "PBEsol+U single point, 2 runs (18 atoms, 8 k-points, spin-polarised): 38 s to 6.1 min each on 4 vCPUs (Intel Xeon).", "PBEsol+U search for the lowest filling of the orbitals (18 atoms, 8 k-points, spin-polarised, light settings): 8.2 min on 4 vCPUs (Intel Xeon).", "r²SCAN+rVV10 single point with independent-particle optics, 2 runs (18 atoms, 80 k-points, spin-polarised): 12 min (1 k-point for the optics, 53 empty bands) and 52 min (116 empty bands, k·p interpolation between the k-points) on 16 vCPUs (Intel Xeon).", "Together these used 31 vCPU-hours."]}}